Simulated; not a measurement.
{"formula": "Ba2SrZn3F12", "space_group": "R-3m", "property": "band gap under pressure", "method": {"name": "r²SCAN, from cells of slightly less and more volume with the shape and atoms relaxed, at 0 K", "program": "dft", "known_error": "In our tests of r²SCAN on nine mostly stiff crystals without moments, the gap's dE/d ln V was on average 1.0 eV from the measured one and its dE/dP 7 meV per GPa, though a soft crystal's error per GPa can be many times that."}, "notes": ["The remaining notes are on the crystal's structure and ground state.", "The gap of a halide in r²SCAN is typically 25 to 35% too narrow, by our tests."], "structure": {"cell": {"a": 7.326, "c": 16.878}, "sites": [["Ba", "6c", 0, 0, 0.3885], ["Sr", "3a", 0, 0, 0], ["Zn", "9d", 0.5, 0, 0.5], ["F", "18h", 0.1363, 0.8637, 0.1372], ["F", "18h", 0.141, 0.859, 0.7153]], "relaxed_in": "r²SCAN", "starting_structure": "a calculated one from the Alexandria database"}, "values": {"gap_slope_with_pressure_meV_per_GPa": 55.0, "gap_slope_with_log_volume_eV": -3.85, "least_direct_gap_slope_with_log_volume_eV": -3.86, "hydrostatic_bulk_modulus_GPa": 69.9}, "ground_state": {"method": "r²SCAN", "program": "dft", "energy_above_hull_meV_per_atom": 70, "band_gap_eV": 5.31, "magnetic_order": "none"}, "notes_on_the_results": {"notes": ["With 2% less and more volume (steps of 0.02 in ln V), and the shape and atoms relaxed, the pressure changes by +1.47 and −1.32 GPa, which is a bulk modulus of 69.9 GPa. Each 1% of volume changes a by 0.34% and c by 0.33%.", "The r²SCAN gap changes by +77 meV when squeezed and by −77 meV when stretched, so dE/d ln V is −3.85 eV and dE/dP is 55.0 meV per GPa.", "The gap stays direct, so the least direct gap has nearly the same slope."]}, "run_times": {"this_property": ["r²SCAN relaxation in a fixed cell, 5 runs (18 atoms, 175 k-points): from 10 s (2 steps) to 16 s (4 steps) on 16 vCPUs (AMD EPYC), summing to 65 s.", "r²SCAN single point with band energies, 3 runs (18 atoms, 50 k-points): from 11 s to 16 s (both of those: bands at 14 k-points) on 4 vCPUs (AMD EPYC), summing to 42 s.", "Together these used 20 vCPU-minutes."]}}